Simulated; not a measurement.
{"formula": "YSiTe3", "space_group": "P-31m", "property": "lattice thermal conductivity", "of": {"temperature_K": 600}, "method": {"name": "the phonons' Boltzmann equation with three-phonon, four-phonon and isotope scattering, and wave-like tunnelling between branches, on forces from r²SCAN+rVV10", "program": "The DFT code, phono3py 4.13 and FourPhonon 1.3, with our own scripts for the force constants", "known_error": "In our test of r²SCAN+rVV10 near 300 K on 14 crystals of layers or chains, and none of molecules, it was typically a factor of 1.4 from the measured value, and mostly too high."}, "notes": ["The crystal is taken as perfectly ordered, and any mixing of its elements on one kind of site, as in a solid solution, would usually lower the conductivity, and greatly if their masses differ widely.", "The conductivity is a mean over directions, for the perfect lattice as it is at 0 K, whether or not that survives to this temperature.", "The force constants were fitted to the forces in 96 randomly displaced supercells, with Born charges found by perturbation theory with r²SCAN.", "Across weak bonds the value is the least sure: in three layered crystals, other random supercells moved it by 11 to 24%, and the ratio of the best direction to the worst by up to 37%.", "The strongest bonds set the cubic forces' share, which says little of a loosely held atom.", "The carriers' medians are weighted by the heat that each mode carries, and that of the free path needn't be the product of the other two. These medians follow whichever modes still carry the heat, so more scattering can raise them.", "The carriers' speed along a direction is only its part that way, and the figures that name no direction are of the mean.", "Branches are counted from the lowest at each wavevector.", "The phonons' mesh has 729 wavevectors, and a listed mode's share of the heat is that of all its equivalent wavevectors together. The modes nearest Γ also stand for the longer waves that the mesh misses, so their shares, and those of the lowest frequencies, depend on the mesh.", "Tunnelling between branches is in the conductivity, and is left out of the shares of the heat and of the medians.", "Wavevectors q are in the reciprocal axes of the conventional cell.", "The values leave out spin–orbit coupling.", "The remaining notes are on the crystal's structure and ground state.", "Without spin–orbit coupling, a narrow gap in r²SCAN+rVV10 of a compound of Sb, Te, Hg or Tl can be too wide as well as too narrow.", "With spin–orbit coupling a gap in r²SCAN+rVV10 is usually too narrow, so it needn't be nearer the real one than the gap without."], "caution": "The crystal's structure or ground state is in some doubt; see the notes after the results.", "structure": {"cell": {"a": 7.253, "c": 7.291}, "sites": [["Y", "2c", "1/3", "2/3", 0], ["Si", "2e", 0, 0, 0.1581], ["Te", "6k", 0.3307, 0, 0.2649]], "relaxed_in": "r²SCAN+rVV10", "starting_structure": "a guess, made by putting other elements into another crystal's structure, and relaxing or resizing it with learned potentials"}, "values": {"conductivity_W_per_m_K": 1.6, "conductivity_by_axis_W_per_m_K": {"a": 2.1, "b": 2.1, "c": 0.56}, "isotopically_pure_conductivity_W_per_m_K": 1.6, "conductivity_in_100_nm_grains_W_per_m_K": 1.2, "conductivity_by_axis_within_one_100_nm_grain_W_per_m_K": {"a": 1.6, "b": 1.6, "c": 0.39}, "frequency_below_which_heat_is_carried_in_100_nm_grains_cm-1": {"50%": 36, "90%": 75}, "percent_of_heat_by_the_lowest_three_branches_in_100_nm_grains": 67, "lattice_thermal_diffusivity_mm2_per_s": 1.3, "isochoric_heat_capacity_MJ_per_m3_K": 1.23, "heat_carriers": {"median_free_path_nm": 25, "median_speed_km_per_s": 1.7, "median_lifetime_ps": 12, "percent_of_heat_capacity_that_carries_half_the_heat": 1.5}, "heat_carriers_along_the_best_direction": {"median_speed_km_per_s": 1.5, "median_lifetime_ps": 11, "percent_of_heat_capacity_that_carries_half_the_heat": 0.99}, "heat_carriers_along_the_worst_direction": {"median_speed_km_per_s": 1.1, "median_lifetime_ps": 26, "percent_of_heat_capacity_that_carries_half_the_heat": 0.23}, "frequency_below_which_heat_is_carried_cm-1": {"50%": 32, "90%": 66}, "percent_of_heat_by_frequency_cm-1": {"0 to 10": 2, "10 to 20": 17, "20 to 30": 29, "30 to 40": 18, "40 to 50": 9, "50 to 60": 12, "60 to 70": 5, "70 to 80": 1, "80 to 90": 1, "90 to 100": 1, "over 100": 5}, "percent_of_heat_by_branch": {"1": 22, "2": 23, "3": 28, "4": 11, "5": 5, "6": 2, "7 to 30": 9}, "modes_that_carry_the_most_heat": [{"branch": 3, "at": "q = (1/9, 0, 0)", "equivalent_wavevectors": 6, "frequency_cm-1": 21, "speed_km_per_s": 3.5, "lifetime_ps": 38, "percent_of_heat": 5.7}, {"branch": 3, "at": "q = (1/9, 0, 1/9)", "equivalent_wavevectors": 12, "frequency_cm-1": 23, "speed_km_per_s": 3.2, "lifetime_ps": 25, "percent_of_heat": 5.4}, {"branch": 2, "at": "q = (1/9, 0, 1/9)", "equivalent_wavevectors": 12, "frequency_cm-1": 14, "speed_km_per_s": 2.1, "lifetime_ps": 41, "percent_of_heat": 3.9}, {"branch": 1, "at": "q = (1/9, 0, 1/9)", "equivalent_wavevectors": 12, "frequency_cm-1": 13, "speed_km_per_s": 1.7, "lifetime_ps": 50, "percent_of_heat": 3.0}, {"branch": 2, "at": "q = (1/9, 0, 0)", "equivalent_wavevectors": 6, "frequency_cm-1": 13, "speed_km_per_s": 2.2, "lifetime_ps": 43, "percent_of_heat": 2.7}, {"branch": 1, "at": "q = (1/9, 0, 2/9)", "equivalent_wavevectors": 12, "frequency_cm-1": 17, "speed_km_per_s": 1.8, "lifetime_ps": 33, "percent_of_heat": 1.9}, {"branch": 1, "at": "q = (1/9, 0, 0)", "equivalent_wavevectors": 6, "frequency_cm-1": 8, "speed_km_per_s": 1.4, "lifetime_ps": 58, "percent_of_heat": 1.6}, {"branch": 3, "at": "q = (1/9, 0, 2/9)", "equivalent_wavevectors": 12, "frequency_cm-1": 26, "speed_km_per_s": 2.3, "lifetime_ps": 15, "percent_of_heat": 1.6}], "heat_capacity_weighted_anharmonic_linewidth_percent_of_frequency": 2.2, "cubic_forces_at_classical_thermal_displacements_percent_of_harmonic": 26, "four_phonon_percent_of_heat_carrying_phonons_scattering": 14, "tunnelling_percent_of_conductivity": 6}, "ground_state": {"method": "r²SCAN+rVV10", "program": "dft", "energy_above_hull_meV_per_atom": 7, "magnetic_order": "none"}, "notes_on_the_results": {"notes": ["The conductivity would be 18% higher without four-phonon scattering, and 3% lower in the relaxation-time approximation.", "Our own correction for the longest sound waves, which phono3py's mesh samples poorly, gives 10% of the conductivity.", "The grains' walls are taken to scatter every phonon. The conductivity in grains includes 0.09 W/(m K) of tunnelling, which was calculated again with the walls' scattering added to the modes' widths. The values by axis within one grain include tunnelling.", "Tunnelling isn't calculated again for the mean values without four-phonon scattering and with one isotope of each element, but is held at 0.09 W/(m K).", "By the fitted force constants, the lowest optical mode at Γ is 37 cm⁻¹, with 75% of its kinetic energy on Te and 25% on Y; and the lowest mode of the waves that double the cell, at A, is 20 cm⁻¹, moving the atoms mostly perpendicular to c, with 76% of its kinetic energy on Te and 18% on Y. Under 40 cm⁻¹ the fit can be off by tens of cm⁻¹, and can hide a weak instability. A mode can be low because its atoms are heavy, so these shares needn't show which atom is held most loosely.", "A separate calculation of its harmonic spectrum, by frozen waves, found no imaginary mode at its own wavevectors.", "The remaining notes are on the crystal's structure and ground state.", "The crystal lies 7 meV per atom above another structure of this formula, one from our own calculations in space group P-1."]}, "run_times": {"this_property": ["Drawing of randomly displaced supercells: 2 s on 4 vCPUs (Intel Xeon).", "r²SCAN+rVV10 single point, 100 runs: from 8 s (30 atoms, 2×2×2 k-mesh) to 48 s (50 atoms, 12 k-points) on 16 vCPUs, summing to 28 min.", "r²SCAN DFPT permittivity and Born charges with their ground state (10 atoms, 81 k-points, 375-point k-mesh for the density and further k-points of its own for the field's response): 77 s on 16 vCPUs (AMD EPYC).", "phono3py and FourPhonon, phonon Boltzmann transport with three-phonon scattering and randomly sampled four-phonon processes, after a fit of force constants to given forces (10 atoms, 729 three-phonon q-points): 2.7 min on 16 vCPUs (Intel Xeon).", "Together these used 8.6 vCPU-hours."]}}